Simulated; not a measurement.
{"formula": "K3NpO2F5", "space_group": "I4_1/amd", "property": "band gap", "method": {"name": "HSE06, without phonons or spin–orbit coupling", "program": "dft", "known_error": "We have no test on such magnets, and in our tests on four magnetic dioxides of actinides HSE06 missed the measured gap by 0.3 eV on average."}, "notes": ["Spin–orbit coupling, which is left out, splits a partly filled f shell, and may change this gap markedly.", "Coordinates of k are in the reciprocal axes of the conventional cell.", "The remaining notes are on the crystal's structure and ground state.", "A partly filled 5f shell has several states in r²SCAN, and a calculation can end in one that is up to 0.1 eV per atom above the lowest, with another gap and another ranking of the magnetic orders.", "The ground state's moments on neptunium are the spins alone, without the orbital moments that spin–orbit coupling brings. The real moments on neptunium, and their order, may be quite different, or they may vanish.", "r²SCAN puts the filled 5f levels of neptunium too high and the empty ones too low, so the real gap may be much wider than r²SCAN's, as it was by 1.5 to 2 eV in our tests of three dioxides.", "r²SCAN can choose the wrong magnetic order, or give one to a crystal that really has none."], "caution": "The crystal's structure or ground state is in some doubt; see the notes after the results.", "structure": {"origin_choice": 2, "cell": {"a": 9.171, "c": 18.069}, "sites": [["K", "4a", 0, 0.75, 0.125], ["K", "4b", 0, 0.25, 0.375], ["K", "16f", 0.2067, 0, 0], ["Np", "8e", 0, 0.25, 0.1475], ["O", "16h", 0, 0.0542, 0.6014], ["F", "8e", 0, 0.25, 0.0196], ["F", "16h", 0, 0.0184, 0.1032], ["F", "16h", 0, 0.1023, 0.2458]], "relaxed_in": "r²SCAN", "starting_structure": "a calculated one from the Materials Project"}, "values": {"band_gap_eV": 3.99, "gap_type": "direct", "valence_top_at": "zone-boundary point k = (0, 0, 1)", "conduction_bottom_at": "zone-boundary point k = (0, 0, 1)", "least_direct_gap_eV": 3.99, "band_gap_with_spin_orbit_eV": null, "sizes_of_the_largest_moments_within_atomic_spheres_μB": {"Np": 0.81}}, "ground_state": {"method": "r²SCAN", "program": "dft", "energy_above_hull_meV_per_atom": 0, "band_gap_eV": 1.42, "band_gap_with_spin_orbit_eV": 1.07, "magnetic_order": "ferromagnetic", "kind_of_order_is_decided_in_this_method": false}, "notes_on_the_results": {"notes": ["Both edges belong to the majority spin.", "The valence bands are as high at the zone-boundary point k = (0.5, 0.5, 0), to within 0.01 eV.", "HSE06 with spin–orbit coupling isn't set up here for magnets. The change that the coupling makes in r²SCAN would leave a gap of 3.64 eV, but what it does to this partly filled shell there needn't hold in HSE06.", "The remaining notes are on the crystal's structure and ground state.", "The magnetic order is undecided, since the lowest states are too close to rank with confidence.", "The ground state's band edges weren't searched for again with spin–orbit coupling, so its gap with that may be too wide."]}, "run_times": {"this_property": ["HSE06 single point with band energies, 2 runs (44 atoms, 16 k-points, bands at 2 k-points, spin-polarised): 4.5 to 7.0 min each on 32 vCPUs (AMD EPYC).", "PBEsol+U single point, 2 runs (44 atoms, 9 k-points, spin-polarised): 40 to 41 s each on 4 vCPUs (AMD EPYC).", "PBEsol+U search for the lowest filling of the orbitals (44 atoms, 9 k-points, spin-polarised, light settings): 2.6 min on 4 vCPUs (AMD EPYC).", "Together these used 6.4 vCPU-hours."]}}